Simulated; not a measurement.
{"conductor": "Al (fcc)", "boundary": "Σ77 (645)[11-2] symmetric tilt boundary", "disorientation_deg": 55.1, "series": ["The resistance of grain boundaries in Al (fcc): symmetric tilt about [11-2]", "The resistance of the Σ77 (645)[11-2] symmetric tilt boundary in cubic conductors"], "method": "Landauer transmission at zero bias between two semi-infinite perfect crystals, from plane-wave PAW DFT in our DFT code, in r²SCAN, PBEsol and LAK (the meta-GGA of Lebeda, Aschebrock and Kümmel), all on one structure. The junction's potential comes from a slab of 218 atoms, with about 15 Å or more of each crystal, k-points that span 38 Å or more, a Gaussian smearing of 0.1 eV and no search for lower electronic states. Each crystal's potential comes from a bulk run of its own. The plane waves fade out smoothly around 300 eV in r²SCAN, 300 eV in PBEsol and 570 eV in LAK. The conductance per area, G, is averaged over the electrons' energies at 300 K, with the atoms at rest, and is summed over 566 inequivalent k-points in r²SCAN, which the program refined. With G₁ and G₂ the perfect crystals' ballistic conductances, the specific resistance is 1/G − (1/G₁ + 1/G₂)/2, a formula that takes the arriving electrons' directions to be randomised. 1 fΩ m² is 10⁻¹⁵ Ω m². In r²SCAN, PBEsol and LAK we left out the program's second self-consistent run, at 300 K and on refined k-points.", "structure_found_by": "The clean boundary is flat, ordered and at 0 K. 931 trials on interatomic potentials, ranked by the learned potential PET-MAD, proposed its forms. r²SCAN relaxed the best in a periodic bicrystal, whose boundaries are about 14 Å apart, and this is the lowest that ended soundly, or the simplest that ties with it. It was then set between two perfect crystals at r²SCAN's lattice, which were held at the offset of that bicrystal's grains, and r²SCAN relaxed the 20 Å between them again, in a slab with about 7 Å or more of each.", "tests": "On 15 ordered grain boundaries in 11 conductors, 25 Å of each crystal in the slab changed the resistance by at most 0.5%. Relaxing a region about 10 Å thicker around each of those boundaries changed its resistance by at most 2%. As a second code, SIESTA with TBtrans repeated 200 of our smaller ordered boundaries in PBEsol, on the same structures and by the same formula. Of those, 95 had a guest, and 183 were drawn at random. It gave no result on 2 more. Our DFT code's whole resistance differed from SIESTA's by a median 1.3%, and by at most 20%.", "lab_check": "This method missed its lab check. As a share of what measured polycrystals show for each boundary crossed, which is itself uncertain by up to twofold, the median resistance of clean coincidence boundaries was about 90% in Al, 20% in Cu and 20% in Ni. Against less certain measurements it was about 50% in Au and 80% in Mo. Aluminium's coherent twin resisted 9 times as much as in its one measurement, in each of two programs. Earlier studies by this method missed too, as real boundaries in bulk metals resisted more than the calculated ones.", "results": {"r²SCAN": {"specific_resistance_fOhm_m2": 0.349, "conductance_per_fOhm_m2": 0.9385, "perfect_crystal's_ballistic_conductance_per_fOhm_m2": 1.4, "percent_of_channels_reflected": 32.8, "program's_estimate_of_the_k_sum's_error_in_the_conductance_percent": 0.7}, "PBEsol": {"specific_resistance_fOhm_m2": 0.299, "conductance_per_fOhm_m2": 1.022, "perfect_crystal's_ballistic_conductance_per_fOhm_m2": 1.47, "percent_of_channels_reflected": 30.5, "program's_estimate_of_the_k_sum's_error_in_the_conductance_percent": 0.7}, "LAK": {"specific_resistance_fOhm_m2": 0.362, "conductance_per_fOhm_m2": 0.9149, "perfect_crystal's_ballistic_conductance_per_fOhm_m2": 1.37, "percent_of_channels_reflected": 33.2, "program's_estimate_of_the_k_sum's_error_in_the_conductance_percent": 0.7}}, "range_across_methods_as_percent_of_their_mean": 19.0, "resistivity_that_one_such_boundary_across_a_line_every_10_nm_would_add_uOhm_cm": {"r²SCAN": 3.49, "PBEsol": 2.99, "LAK": 3.62}, "copper_calculated_likewise": {"boundary": "Σ77 (645)[11-2] symmetric tilt boundary", "specific_resistance_fOhm_m2": {"r²SCAN": 0.197, "PBEsol": 0.196, "LAK": 0.202}, "this_boundary's_over_that": {"r²SCAN": 1.8, "PBEsol": 1.5, "LAK": 1.8}}, "the_boundary": {"about": "In r²SCAN, for the clean boundary in the periodic bicrystal. A bond joins atoms within 3.41 Å. An atom is disturbed if its neighbours lie, as a root mean square, over a tenth of the shortest bond from their places in either grain.", "lattice_constants_A": [3.995, 3.995, 3.995], "energy_J_m2": 0.581, "excess_volume_A3_per_A2": 0.34, "repeat's_area_A2": 70.0, "the_boundary's_plane_is": "a glide plane", "disturbed_atoms_per_nm2": 31.4, "net_bonds_missing_per_nm2": 14.3, "shortest_distances_A": {"bicrystal": {"Al–Al": 2.63}, "bulk": {"Al–Al": 2.82}}}, "its_electrons": {"method": "r²SCAN", "percent_reflected_at_0.15_eV_below_the_Fermi_level_at_it_and_0.15_eV_above": [31, 33, 32]}, "structure": {"repeat_in_the_plane_A": [[4.8924, 0.0, 0.0], [1.6308, 14.3103, 0.0]], "lower_crystal": {"fills_the_heights_below_A": 4.037, "vectors_A": [[4.8924, 0.0, 0.0], [1.6308, 14.3103, 0.0], [-2.4462, -1.3939, 0.2276]], "atoms_A": [["Al", 4.892, 11.43, 6.882]]}, "atoms_between_A": [["Al", 3.26, 13.846, 4.153], ["Al", 5.706, 12.454, 4.389], ["Al", 3.259, 11.06, 4.612], ["Al", 5.703, 9.674, 4.839], ["Al", 3.261, 8.281, 5.065], ["Al", 0.812, 6.886, 5.296], ["Al", 3.258, 5.492, 5.517], ["Al", 0.812, 4.097, 5.741], ["Al", 3.256, 2.701, 5.969], ["Al", 0.814, 1.308, 6.192], ["Al", 4.884, 14.224, 6.425], ["Al", 2.436, 12.826, 6.658], ["Al", 4.878, 11.43, 6.895], ["Al", 2.44, 10.037, 7.123], ["Al", 4.898, 8.65, 7.355], ["Al", 2.449, 7.259, 7.575], ["Al", 4.884, 5.864, 7.798], ["Al", 2.433, 4.46, 8.018], ["Al", 4.879, 3.066, 8.238], ["Al", 2.448, 1.669, 8.476], ["Al", 4.894, 0.291, 8.682], ["Al", 4.059, 13.2, 8.928], ["Al", 1.61, 11.789, 9.145], ["Al", 4.073, 10.389, 9.409], ["Al", 1.647, 9.002, 9.658], ["Al", 4.08, 7.646, 9.861], ["Al", 1.613, 6.232, 10.044], ["Al", 4.056, 4.822, 10.273], ["Al", 1.616, 3.409, 10.495], ["Al", 4.103, 2.051, 10.79], ["Al", 1.641, 0.701, 11.019], ["Al", 5.717, 13.611, 11.121], ["Al", 3.22, 12.145, 11.387], ["Al", 5.728, 10.722, 11.691], ["Al", 3.253, 9.441, 12.121], ["Al", 5.687, 8.024, 12.217], ["Al", 3.235, 6.627, 12.282], ["Al", 0.828, 5.147, 12.471], ["Al", 3.191, 3.716, 12.761], ["Al", 3.238, 1.039, 13.374], ["Al", 0.773, 2.448, 13.386], ["Al", 2.433, 13.907, 13.404], ["Al", 4.898, 12.58, 13.434], ["Al", 4.083, 5.425, 14.55], ["Al", 1.618, 6.752, 14.58], ["Al", 1.589, 9.603, 14.598], ["Al", 4.053, 8.195, 14.61], ["Al", 4.006, 10.871, 15.223], ["Al", 1.643, 12.302, 15.513], ["Al", 4.05, 13.782, 15.702], ["Al", 4.871, 0.868, 15.768], ["Al", 2.438, 2.286, 15.863], ["Al", 4.913, 3.566, 16.293], ["Al", 2.404, 4.99, 16.597], ["Al", 4.901, 6.456, 16.863], ["Al", 2.456, 7.857, 16.965], ["Al", 4.918, 9.206, 17.194], ["Al", 2.432, 10.564, 17.489], ["Al", 4.871, 11.977, 17.711], ["Al", 2.429, 13.387, 17.94], ["Al", 3.264, 0.49, 18.123], ["Al", 0.832, 1.847, 18.326], ["Al", 3.258, 3.234, 18.575], ["Al", 0.795, 4.633, 18.839], ["Al", 3.243, 6.045, 19.056], ["Al", 5.709, 7.447, 19.302], ["Al", 3.264, 8.824, 19.508], ["Al", 5.695, 10.222, 19.746], ["Al", 3.248, 11.615, 19.966], ["Al", 5.699, 13.019, 20.186], ["Al", 1.634, 0.103, 20.409], ["Al", 4.082, 1.495, 20.629], ["Al", 1.624, 2.882, 20.861], ["Al", 4.063, 4.275, 21.09], ["Al", 1.62, 5.67, 21.326], ["Al", 4.069, 7.069, 21.559], ["Al", 1.63, 8.463, 21.792], ["Al", 4.071, 9.856, 22.015], ["Al", 1.627, 11.252, 22.244], ["Al", 4.073, 12.647, 22.467], ["Al", 1.627, 14.041, 22.688], ["Al", 2.446, 1.126, 22.919], ["Al", 4.888, 2.518, 23.145], ["Al", 2.444, 3.905, 23.373], ["Al", 4.891, 5.299, 23.596], ["Al", 2.445, 6.691, 23.831]], "upper_crystal": {"fills_the_heights_above_A": 23.947, "vectors_A": [[-4.8924, 0.0, 0.0], [-1.6308, -14.3103, 0.0], [2.4462, 1.3939, 0.2276]], "atoms_A": [["Al", 1.631, 2.881, 20.874]]}}, "run_times": ["r²SCAN relaxation between two leads, in our DFT code (148 atoms): 9 s on one H100.", "r²SCAN transmission in our DFT code (218 atoms): 101 s on one H100.", "PBEsol transmission in our DFT code (218 atoms): 101 s on one H100.", "LAK transmission in our DFT code (218 atoms): 184 s on one H100."]}